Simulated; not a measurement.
{"formula": "CoAu3Sn6", "space_group": "P2_1/c", "property": "Bader charges", "method": {"name": "r²SCAN, with Bader's analysis of the density", "program": "our DFT code", "known_error": "In our tests on over 100 crystals, our DFT code's and VASP's mean charges of an element differed by 0.01 e in the median, and by about 0.3 e at most, in perchlorates, where our DFT code's match a calculation with all the electrons."}, "notes": ["Sites are numbered by element in the order of the structure's list, and are given only where an element's atoms differ by 0.05 e or more.", "A Bader charge is not an oxidation state: in a salt it's usually smaller, and in an alloy it also counts how the atoms share the space.", "Our own script averages the atoms' charges, and gives any maximum of the density on a bond between two like atoms of a non-metal or metalloid to those atoms.", "Electrons between the atoms, as in an electride, count as an atom's unless the density has a maximum there.", "The values leave out spin–orbit coupling.", "The remaining notes are on the crystal's structure and ground state.", "r²SCAN puts the magnetic metals Cr, Fe and Co too low in energy beside many of their compounds, so one that has been made can seem unstable, most of all where that element is among its competing phases. r²SCAN puts grey tin, the reference for Sn, about 0.1 eV per atom too far below white tin, the metal (against the real difference in Mehl et al., arXiv:2010.07168). So a metal's formation energy can be about 0.1 eV too high for each Sn atom, as our fit to measured intermetallics also finds, with a wide scatter. That changes its energy above the hull only where elemental Sn is a competing phase.", "r²SCAN can give a metal moments that are too large, or that the real one lacks, and can choose the wrong order."], "caution": "The crystal's structure or ground state is in some doubt; see the notes after the results.", "values": {"mean_charges_e": {"Co": -0.3, "Au": -0.84, "Sn": 0.47}, "charges_of_unlike_sites_e": {"Sn1": 0.5, "Sn2": 0.39, "Sn3": 0.51}, "mean_basin_volumes_Å3": {"Co": 14.2, "Au": 24.6, "Sn": 22.7}}, "structure": {"cell": {"a": 7.038, "b": 6.584, "c": 11.592, "beta": 123.59}, "sites": [["Co", "2a", 0, 0, 0], ["Au", "2d", 0.5, 0, 0.5], ["Au", "4e", 0.1909, 0.1748, 0.7063], ["Sn", "4e", 0.0867, 0.1712, 0.4186], ["Sn", "4e", 0.2448, 0.6298, 0.4071], ["Sn", "4e", 0.3867, 0.5541, 0.7293]], "relaxed_in": "r²SCAN", "starting_structure": "a calculated one from the Alexandria database"}, "ground_state": {"method": "r²SCAN", "program": "our DFT code", "energy_above_hull_meV_per_atom": 66, "magnetic_order": "antiferromagnetic"}, "notes_on_the_results": {"notes": ["The remaining notes are on the crystal's structure and ground state.", "In its magnetic order, a distortion strains the crystal by up to 0.2% and shifts atoms by up to 0.01 Å, which is averaged out in the structure that is given."]}, "run_times": {"this_property": ["Our DFT code, r²SCAN single point with Bader charges, 2 runs (40 atoms, 96 k-points, spin-polarised): 6.7 to 81 min each on 16 vCPUs."]}}